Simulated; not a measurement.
{"formula": "CsGaNpBr6", "space_group": "P312", "property": "refractive index and optical absorption", "method": {"name": "r²SCAN+rVV10 by independent particles, moved to HSE06's gap, without excitons, local fields, phonons or spin–orbit coupling", "program": "dft", "known_error": "We have no test on magnets, and in our tests on 54 other crystals with direct gaps over 1.2 eV, it missed the refractive index measured below the gap by 3% on average."}, "notes": ["In a magnet one shift for all transitions is crude, and those within an ion's own shell, which colour many such crystals, are missing. With Np, spin–orbit coupling could lower the edge by anything from almost nothing to about 1.2 eV, and no value from this spectrum is corrected for that. If p, d or f levels of Np form a band edge, spin–orbit coupling mixes them, which can brighten a weak or forbidden transition, though not one that parity forbids, and can shrink the spread between polarisations. r²SCAN+rVV10 misplaces the f levels of Np, so the transitions from or to them are unreliable.", "Spin–orbit coupling, which is left out, splits a partly filled f shell, and may change the gap and this spectrum markedly.", "The onsets share the error of HSE06's gap. We have no test on such magnets, and in our tests on four magnetic dioxides of actinides HSE06 missed the measured gap by 0.3 eV on average.", "The remaining notes are on the crystal's structure and ground state.", "A partly filled 5f shell has several states in r²SCAN, and a calculation can end in one that is up to 0.1 eV per atom above the lowest, with another gap and another ranking of the magnetic orders.", "The ground state's moments on neptunium are the spins alone, without the orbital moments that spin–orbit coupling brings. The real moments on neptunium, and their order, may be quite different, or they may vanish.", "r²SCAN puts the filled 5f levels of neptunium too high and the empty ones too low, so the real gap may be much wider than r²SCAN's, as it was by 1.5 to 2 eV in our tests of three dioxides.", "r²SCAN+rVV10 can choose the wrong magnetic order, or give one to a crystal that really has none."], "caution": "The crystal's structure or ground state is in some doubt; see the notes after the results.", "values": {"refractive_index_at_long_wavelengths": 1.89, "electronic_permittivity": 3.58, "refractive_index_at_589_nm": 2.54, "refractive_index_at_589_nm_by_polarisation": {"across c": 2.87, "along c": 1.88}, "birefringence_at_long_wavelengths": 0.117, "birefringence_at_589_nm": 0.994, "abbe_number": null, "onset_of_direct_absorption_at_1_per_μm_eV": 2.02, "onset_above_band_gap_eV": 0.07, "onset_of_direct_absorption_at_10_per_μm_eV": 2.09, "direct_absorption_at_589_nm_per_μm": 14, "efficiency_of_an_ideal_solar_cell_0.5_μm_thick_by_direct_absorption_percent": 12.2}, "structure": {"cell": {"a": 7.75, "c": 7.095}, "sites": [["Cs", "1a", 0, 0, 0], ["Ga", "1d", "1/3", "2/3", 0.5], ["Np", "1f", "2/3", "1/3", 0.5], ["Br", "6l", 0.3944, 0.0254, 0.7259]], "relaxed_in": "r²SCAN+rVV10", "starting_structure": "a calculated one from the Alexandria database"}, "ground_state": {"method": "r²SCAN+rVV10", "program": "dft", "energy_above_hull_meV_per_atom": 174, "magnetic_order": "ferromagnetic", "kind_of_order_is_decided_in_this_method": false}, "notes_on_the_results": {"notes": ["Every transition is moved up by 0.90 eV, which makes the least direct gap 1.97 eV, as in HSE06. That is also its band gap, to within 0.02 eV.", "The transition across r²SCAN+rVV10's least direct gap, at A, is forbidden or nearly so: its Kane energy 2|p|²/m is under 0.01 eV. The first transition at that point whose mean Kane energy is 1 eV or more lies 2.83 eV higher.", "Some polarisation reaches 1 per μm at 2.02 eV, but from 2.28 to 2.75 eV none does, and only at 3.41 eV do they all. By axis, it is first reached at 2.02 eV across c and 3.41 eV along c. In between, the strongest absorption falls back to 0.00 per μm, at 2.52 eV.", "Up to 9 eV, the mean ε₂, smoothed by 0.1 eV, has 5 peaks, of which the lowest in energy and the most prominent are 2.0 at 2.1 eV, 2.8 at 4.9 eV, 5.7 at 5.6 eV and 4.5 at 7.5 eV.", "Light of 589 nm lies above the direct gap, so the index there is the real part of a complex one, which we haven't tested and which can change fast with the wavelength. The mean index doesn't rise from 656 nm to 486, where it is 2.09 and 1.87, so it has no Abbe number.", "The mean indices, the absorption, its onsets and the efficiency are from n and k averaged over the three principal polarisations, whose permittivities are the eigenvalues of the complex tensor. The electronic permittivity is the mean of those eigenvalues in the static limit, and so needn't be the mean index squared. At 589 nm the three polarisations have indices of 1.88, 2.87 and 2.87, and coefficients 4πk/λ of 0.13, 22 and 22 per μm. Where the polarisations differ much, a real film or powder can be far from their mean, depending on its grains' size and orientation.", "Sunlight (AM1.5G) offers 15.5 mA/cm² above the band gap of 1.96 eV, of which a film 500 nm thick on a mirror, with no reflection at its front, absorbs 8.1. With only the radiative loss of a perfect absorber with that gap, a film's efficiency would be 12.2%.", "The remaining notes are on the crystal's structure and ground state.", "The magnetic order is undecided, since the lowest states are too close to rank with confidence. The spins lie 7.1 Å or more apart and hardly couple, so they would be paramagnetic at all but the lowest temperatures.", "The gap depends on the order: in r²SCAN+rVV10 and on the same k-points, another state, with opposed spins and no net moment, has a gap that is 0.10 eV wider."]}, "run_times": {"this_property": ["HSE06 single point with band energies, 2 runs (9 atoms, 3×3×3 k-mesh, bands at 3 k-points, spin-polarised): 2.3 to 4.8 min each on 16 vCPUs (Intel Xeon).", "PBEsol+U single point, 2 runs (9 atoms, 2×2×2 k-mesh, spin-polarised): 16 to 80 s each on 4 vCPUs (Intel Xeon).", "PBEsol+U search for the lowest filling of the orbitals (9 atoms, 2×2×2 k-mesh, spin-polarised, light settings): 23 s on 4 vCPUs (Intel Xeon).", "r²SCAN+rVV10 single point with independent-particle optics, 2 runs (9 atoms, 150 k-points, spin-polarised): 71 s (1 k-point for the optics, 29 empty bands) and 5.4 min (74 empty bands, k·p interpolation between the k-points) on 16 vCPUs (Intel Xeon).", "Together these used 3.8 vCPU-hours."]}}